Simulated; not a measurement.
{"formula": "BaPdP", "space_group": "P2_1/c", "property": "electric field gradients and quadrupole couplings", "method": {"name": "r²SCAN+rVV10", "program": "dft", "known_error": "In our tests on 74 crystals, 83 quadrupole couplings of various elements lay typically 10% from the measured ones, and within 25% four times in five, though small ones can be far off."}, "notes": ["The gradients are for atoms at rest. Vzz is the tensor's principal value of largest size. A coupling is the size of eQVzz/h, for the isotope's tabulated quadrupole moment Q (Stone, IAEA, INDC(NDS)-0833, 2021)."], "caution": "Some of these results are doubtful; see the notes after them.", "values": {"sites": {"Ba": {"Vzz_1e21_V_per_m2": -4.63, "asymmetry": 0.38, "Vzz_axis": "towards a neighbouring Pd", "isotope": "137Ba", "quadrupole_coupling_size_MHz": 26.4, "highest_NQR_line_MHz": 13.5}, "Pd": {"Vzz_1e21_V_per_m2": null}, "P": {"Vzz_1e21_V_per_m2": 3.78, "asymmetry": 0.83}}}, "structure": {"cell": {"a": 6.209, "b": 7.78, "c": 7.862, "beta": 128.26}, "sites": [["Ba", "4e", 0.1295, 0.0189, 0.3178], ["Pd", "4e", 0.5002, 0.623, 0.38], ["P", "4e", 0.4258, 0.6741, 0.6378]], "relaxed_in": "r²SCAN+rVV10", "starting_structure": "a calculated one from the Materials Project"}, "ground_state": {"method": "r²SCAN+rVV10", "program": "dft", "energy_above_hull_meV_per_atom": 9, "magnetic_order": "none"}, "notes_on_the_results": {"notes": ["In 10²¹ V/m², Vzz comes out as +9.41 (asymmetry 0.26) at Pd. That isn't given as a value, since it's what is left of large parts that cancel, on which our codes have disagreed.", "Where the asymmetry is near 1, Vzz's sign and axis say little.", "The remaining notes are on the crystal's structure and ground state.", "The crystal lies 9 meV per atom above another structure of this formula, one built by analogy with a form of BaPtP, in space group P2_13.", "In r²SCAN+rVV10, a gap as narrow as this crystal's is often half the real one, or less."]}, "run_times": {"this_property": ["r²SCAN+rVV10 single point with electric field gradients (12 atoms, 126 k-points): 8 s on 16 vCPUs (AMD EPYC)."]}}